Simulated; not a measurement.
{"formula": "Na3YIn2O6", "space_group": "C2/m", "property": "relaxed structure and formation energy", "method": {"name": "r²SCAN", "program": "dft", "known_error": "On oxides and halides in our tests, it missed measured formation enthalpies by 0.07 eV per atom and volumes by 1% on average. Its competing phases and elements may have used any of our builds. Put on one zero, their energies agreed within 0.13 meV per atom in nine of ten, but about one magnetic run in fifty ended in another state."}, "notes": ["A learned potential took the relaxation's first steps, and DFT finished it. No distortion of lower symmetry was looked for, except any that an order of spins or orbitals brings, so the crystal may be unstable against one.", "The hull is built from a list of measured and predicted phases of these elements, in the same method. Most of those were relaxed by a learned potential and then loosely by DFT, which in a few left the potential's cell as it was.", "In our tests the cohesive energies of 22 transition metals missed by 0.4 eV per atom on average, and a compound carries its elements' errors in proportion.", "A label such as Na1 counts that element's sites, in the structure's order.", "The formation energy is relative to bcc Na, hcp Y (ferromagnetic in r²SCAN, unlike the real metal; the moments lower that metal by about 40 meV per Y atom), tetragonal In and O₂ molecules.", "Our list of phases has no other structure of this formula, so none was compared.", "The gap in r²SCAN is typically 20 to 30% too narrow, by our tests."], "structure": {"cell": {"a": 5.688, "b": 9.86, "c": 5.808, "beta": 108.94}, "sites": [["Na", "2a", 0, 0, 0], ["Na", "4g", 0, 0.3283, 0], ["Y", "2d", 0, 0.5, 0.5], ["In", "4h", 0, 0.1664, 0.5], ["O", "4i", 0.23, 0, 0.7167], ["O", "8j", 0.2423, 0.3292, 0.715]], "relaxed_in": "r²SCAN", "before_relaxation": {"source": "a calculated one from the Alexandria database", "space_group": "C2/m", "cell": {"a": 5.756, "b": 9.979, "c": 5.91, "beta": 108.81}, "sites": [["Na", "2a", 0, 0, 0], ["Na", "4g", 0, 0.3277, 0], ["Y", "2d", 0, 0.5, 0.5], ["In", "4h", 0, 0.1665, 0.5], ["O", "4i", 0.2306, 0, 0.7161], ["O", "8j", 0.2417, 0.3296, 0.7145]]}}, "values": {"formation_energy_eV_per_atom": -2.247, "energy_above_hull_meV_per_atom": 24, "cohesive_energy_eV_per_atom": 4.68, "band_gap_eV": 3.18, "gap_is_direct": false, "least_direct_gap_eV": 3.36, "density_g_per_cm3": 5.21, "volume_Å3_per_atom": 12.84, "magnetic_order": "none", "dimensions_of_bonding": 3, "is_polar": false, "nearest_neighbours_Å": {"In–O": 2.21, "Y–O": 2.28, "Na–O": 2.39}, "neighbours": {"Na1": "6 O (2 at 2.41 and 4 at 2.48 Å) [NaO₆ octahedron, angles 83 to 97°]", "Na2": "6 O (2 at 2.39, 2 at 2.47 and 2 at 2.51 Å) [NaO₆ octahedron, angles 83 to 99°]", "Y": "6 O at 2.28 Å [YO₆ octahedron, angles 85 to 95°]", "In": "6 O (2 at 2.21 and 4 at 2.22 Å) [InO₆ octahedron, angles 84 to 94°]", "O1": "2 In at 2.22 Å, 1 Y at 2.28 Å and 3 Na (1 at 2.41 and 2 at 2.51 Å)", "O2": "2 In at 2.21 and 2.22 Å, 1 Y at 2.28 Å and 3 Na (1 at 2.39, 1 at 2.47 and 1 at 2.48 Å)"}, "shortest_distances_of_other_pairs_Å": {"Na–Na": 3.24, "In–In": 3.28, "Y–In": 3.28, "Na–In": 3.31, "Na–Y": 3.34}, "lowest_mixture_of_other_formulas": [{"formula": "NaInO2", "space_group": "R-3m", "share_of_atoms": 0.667, "formation_energy_eV_per_atom": -1.88, "structure_is_from": "the Materials Project"}, {"formula": "NaYO2", "space_group": "C2/c", "share_of_atoms": 0.333, "formation_energy_eV_per_atom": -3.053, "structure_is_from": "the Materials Project"}], "energy_above_that_mixture_meV_per_atom": 24}, "notes_on_the_results": {"notes": ["Through its 6 O, each Na shares edges with 6 Na, 2 Y and 4 In, and corners with 2 Y and 4 In. Through its 6 O, Y shares edges with 6 Na and 6 In, and corners with 6 Na. Through its 6 O, In shares edges with 6 Na, 3 Y and 3 In, and corners with 6 Na.", "No moments survive from a start with parallel spins.", "The band gap is indirect, from a point near k = (0.34, 1, −0.35) to Γ. The least direct gap lies at Γ. Here k is in the reciprocal axes of the conventional cell."]}, "run_times": {"relaxation_and_ground_state": ["The learned potential PET-MAD, first guess at the structure, which DFT may not use (12 atoms): 13 s on 4 vCPUs (AMD EPYC).", "r²SCAN single point, 2 runs (12 atoms): 25 s (4×4×4 k-mesh, spin-polarised) and 27 s (294 k-points) on 4 vCPUs (Intel Xeon).", "r²SCAN relaxation (12 atoms, 4×4×4 k-mesh, 5 steps): 25 s on 4 vCPUs (Intel Xeon).", "r²SCAN single point with band energies (12 atoms, 4×4×4 k-mesh, bands at 111 k-points): 12 s on 16 vCPUs (Intel Xeon).", "r²SCAN single point with band energies, 2 runs (12 atoms, 4×4×4 k-mesh): 15 s (bands at 10 k-points) and 17 s (bands at 15 k-points) on 4 vCPUs (Intel Xeon).", "Together these used 11 vCPU-minutes."]}}